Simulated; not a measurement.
{"series": "Core levels of the products of the adsorption of SiMe3(NMe2) on the bare nonpolar faces of hexagonal semiconductors", "what_changes": "the compound", "about": "These values are gathered from the members' own records, and the series may have further members that aren't given here. A pair of members is compared in the methods that have both. The methods disagree on it if two put it in opposite orders, each by more than any stated margin, and it's otherwise too close to tell if one is within that margin. Signs are counted likewise. A percentage is null where the mean size is within the margin. Agreement between methods doesn't show that they're right.", "quantities": [{"quantity": "Si 2p3/2 binding energy from the clean face's vacuum level, in eV", "methods_and_checks": ["Plane-wave PAW DFT in VASP 6.6.1, as the difference of total energies with and without a core hole, corrected on a surface for the hole's periodic images. Each functional takes the same structure, which r²SCAN+rVV10 in our DFT code relaxed, mostly from a learned potential's proposal. Each element's binding energies are tied to one measured line, so the functionals' agreement on their size shows little, and it's their changes between members that test them. The runs have a frozen core, and on our test molecules r²SCAN's 2p shifts of Al, Si, P and S were on average 6 to 7% larger than all-electron PySCF's, by up to 0.6 eV, and some metals' were off by as large a share or more. A small shift whose initial- and final-state parts nearly cancel can be off by a larger one. A member with unlike atoms of an element gives the sort that its note names. Unless the quantity names an element, that atom can be of another element from one member to the next, as the one that binds comes first. Outside metals each face has its own zero, its vacuum level, so a change of binding energy between faces includes that of their potentials, and spectra wouldn't show it as it stands. Members can differ in their site and coverage, and their own records have the known errors."], "members": [{"member": "bare 4H-SiC(11-20)", "note": "2p3/2 of Si in C4H12NSi, bonded to 2 C and N, and to C of the surface; its sort is unchecked against measurements", "r²SCAN": 106.82, "HSE06": 106.86, "PBEsol": 106.76}, {"member": "bare AlN(10-10)", "note": "2p3/2 of Si in C4H12NSi, bonded to 2 C and N, and to N of the surface; its sort is unchecked against measurements", "r²SCAN": 106.3, "HSE06": 106.31, "PBEsol": 106.25}, {"member": "bare GaN(10-10)", "note": "2p3/2 of Si in C4H12NSi, bonded to 2 C and N, and to N of the surface; its sort is unchecked against measurements", "r²SCAN": 106.41, "HSE06": 106.4, "PBEsol": 106.37}], "agreement": {"margin": 0.1, "all methods": {"on_each_member's_sign": {"agree": 3, "disagree": 0}, "on_each_pair's_order": {"agree": 2, "disagree": 0, "too_close_to_tell": 1}}, "HSE06 against r²SCAN": {"on_each_member's_sign": {"agree": 3, "disagree": 0}, "on_each_pair's_order": {"agree": 2, "disagree": 0, "too_close_to_tell": 1}, "mean_difference": 0.0133, "mean_absolute_difference_as_percent_of_the_mean_size": 0.0, "mean_absolute_difference_in_changes_between_members_as_percent_of_their_mean_size": 9.6}, "PBEsol against r²SCAN": {"on_each_member's_sign": {"agree": 3, "disagree": 0}, "on_each_pair's_order": {"agree": 3, "disagree": 0}, "mean_difference": -0.05, "mean_absolute_difference_as_percent_of_the_mean_size": 0.0, "mean_absolute_difference_in_changes_between_members_as_percent_of_their_mean_size": 3.8}}}, {"quantity": "shift from free SiMe3(NMe2)'s Si bonded to N and 3 C, in eV", "methods_and_checks": ["Plane-wave PAW DFT in VASP 6.6.1, as the difference of total energies with and without a core hole, corrected on a surface for the hole's periodic images. Each functional takes the same structure, which r²SCAN+rVV10 in our DFT code relaxed, mostly from a learned potential's proposal. Each element's binding energies are tied to one measured line, so the functionals' agreement on their size shows little, and it's their changes between members that test them. The runs have a frozen core, and on our test molecules r²SCAN's 2p shifts of Al, Si, P and S were on average 6 to 7% larger than all-electron PySCF's, by up to 0.6 eV, and some metals' were off by as large a share or more. A small shift whose initial- and final-state parts nearly cancel can be off by a larger one. A member with unlike atoms of an element gives the sort that its note names. Unless the quantity names an element, that atom can be of another element from one member to the next, as the one that binds comes first. Outside metals each face has its own zero, its vacuum level, so a change of binding energy between faces includes that of their potentials, and spectra wouldn't show it as it stands. Members can differ in their site and coverage, and their own records have the known errors."], "members": [{"member": "bare 4H-SiC(11-20)", "note": "2p3/2 of Si in C4H12NSi, bonded to 2 C and N, and to C of the surface; counted from free SiMe3(NMe2)'s Si bonded to N and 3 C; its sort is unchecked against measurements", "r²SCAN": 0.96, "HSE06": 0.98, "PBEsol": 0.9}, {"member": "bare AlN(10-10)", "note": "2p3/2 of Si in C4H12NSi, bonded to 2 C and N, and to N of the surface; counted from free SiMe3(NMe2)'s Si bonded to N and 3 C; its sort is unchecked against measurements", "r²SCAN": 0.44, "HSE06": 0.43, "PBEsol": 0.39}, {"member": "bare GaN(10-10)", "note": "2p3/2 of Si in C4H12NSi, bonded to 2 C and N, and to N of the surface; counted from free SiMe3(NMe2)'s Si bonded to N and 3 C; its sort is unchecked against measurements", "r²SCAN": 0.55, "HSE06": 0.52, "PBEsol": 0.51}], "agreement": {"margin": 0.1, "all methods": {"on_each_member's_sign": {"agree": 3, "disagree": 0}, "on_each_pair's_order": {"agree": 2, "disagree": 0, "too_close_to_tell": 1}}, "HSE06 against r²SCAN": {"on_each_member's_sign": {"agree": 3, "disagree": 0}, "on_each_pair's_order": {"agree": 2, "disagree": 0, "too_close_to_tell": 1}, "mean_difference": -0.00667, "mean_absolute_difference_as_percent_of_the_mean_size": 3.1, "mean_absolute_difference_in_changes_between_members_as_percent_of_their_mean_size": 9.6}, "PBEsol against r²SCAN": {"on_each_member's_sign": {"agree": 3, "disagree": 0}, "on_each_pair's_order": {"agree": 3, "disagree": 0}, "mean_difference": -0.05, "mean_absolute_difference_as_percent_of_the_mean_size": 7.7, "mean_absolute_difference_in_changes_between_members_as_percent_of_their_mean_size": 3.8}}}, {"quantity": "N 1s binding energy from the clean face's vacuum level, in eV", "methods_and_checks": ["Plane-wave PAW DFT in VASP 6.6.1, as the difference of total energies with and without a core hole, corrected on a surface for the hole's periodic images. Each functional takes the same structure, which r²SCAN+rVV10 in our DFT code relaxed, mostly from a learned potential's proposal. Each element's binding energies are tied to one measured line, so the functionals' agreement on their size shows little, and it's their changes between members that test them. The runs have a frozen core, and on our test molecules r²SCAN's 2p shifts of Al, Si, P and S were on average 6 to 7% larger than all-electron PySCF's, by up to 0.6 eV, and some metals' were off by as large a share or more. A small shift whose initial- and final-state parts nearly cancel can be off by a larger one. A member with unlike atoms of an element gives the sort that its note names. Unless the quantity names an element, that atom can be of another element from one member to the next, as the one that binds comes first. Outside metals each face has its own zero, its vacuum level, so a change of binding energy between faces includes that of their potentials, and spectra wouldn't show it as it stands. Members can differ in their site and coverage, and their own records have the known errors."], "members": [{"member": "bare 4H-SiC(11-20)", "note": "1s of N in C4H12NSi, bonded to 2 C and Si, and to Si of the surface; its sort is unchecked against measurements", "r²SCAN": 405.6, "HSE06": 405.65, "PBEsol": 405.68}, {"member": "bare AlN(10-10)", "note": "1s of N in C4H12NSi, bonded to 2 C and Si, and to Al of the surface; its sort is unchecked against measurements", "r²SCAN": 404.77, "HSE06": 404.81, "PBEsol": 404.88}, {"member": "bare GaN(10-10)", "note": "1s of N in C4H12NSi, bonded to 2 C and Si, and to Ga of the surface; its sort is unchecked against measurements", "r²SCAN": 404.84, "HSE06": 404.88, "PBEsol": 404.97}], "agreement": {"margin": 0.1, "all methods": {"on_each_member's_sign": {"agree": 3, "disagree": 0}, "on_each_pair's_order": {"agree": 2, "disagree": 0, "too_close_to_tell": 1}}, "HSE06 against r²SCAN": {"on_each_member's_sign": {"agree": 3, "disagree": 0}, "on_each_pair's_order": {"agree": 2, "disagree": 0, "too_close_to_tell": 1}, "mean_difference": 0.0433, "mean_absolute_difference_as_percent_of_the_mean_size": 0.0, "mean_absolute_difference_in_changes_between_members_as_percent_of_their_mean_size": 1.2}, "PBEsol against r²SCAN": {"on_each_member's_sign": {"agree": 3, "disagree": 0}, "on_each_pair's_order": {"agree": 2, "disagree": 0, "too_close_to_tell": 1}, "mean_difference": 0.107, "mean_absolute_difference_as_percent_of_the_mean_size": 0.0, "mean_absolute_difference_in_changes_between_members_as_percent_of_their_mean_size": 6.0}}}, {"quantity": "shift from free SiMe3(NMe2)'s N bonded to 2 C and Si, in eV", "methods_and_checks": ["Plane-wave PAW DFT in VASP 6.6.1, as the difference of total energies with and without a core hole, corrected on a surface for the hole's periodic images. Each functional takes the same structure, which r²SCAN+rVV10 in our DFT code relaxed, mostly from a learned potential's proposal. Each element's binding energies are tied to one measured line, so the functionals' agreement on their size shows little, and it's their changes between members that test them. The runs have a frozen core, and on our test molecules r²SCAN's 2p shifts of Al, Si, P and S were on average 6 to 7% larger than all-electron PySCF's, by up to 0.6 eV, and some metals' were off by as large a share or more. A small shift whose initial- and final-state parts nearly cancel can be off by a larger one. A member with unlike atoms of an element gives the sort that its note names. Unless the quantity names an element, that atom can be of another element from one member to the next, as the one that binds comes first. Outside metals each face has its own zero, its vacuum level, so a change of binding energy between faces includes that of their potentials, and spectra wouldn't show it as it stands. Members can differ in their site and coverage, and their own records have the known errors."], "members": [{"member": "bare 4H-SiC(11-20)", "note": "1s of N in C4H12NSi, bonded to 2 C and Si, and to Si of the surface; counted from free SiMe3(NMe2)'s N bonded to 2 C and Si; its sort is unchecked against measurements", "r²SCAN": 1.86, "HSE06": 1.89, "PBEsol": 1.8}, {"member": "bare AlN(10-10)", "note": "1s of N in C4H12NSi, bonded to 2 C and Si, and to Al of the surface; counted from free SiMe3(NMe2)'s N bonded to 2 C and Si; its sort is unchecked against measurements", "r²SCAN": 1.04, "HSE06": 1.04, "PBEsol": 0.99}, {"member": "bare GaN(10-10)", "note": "1s of N in C4H12NSi, bonded to 2 C and Si, and to Ga of the surface; counted from free SiMe3(NMe2)'s N bonded to 2 C and Si; its sort is unchecked against measurements", "r²SCAN": 1.11, "HSE06": 1.12, "PBEsol": 1.08}], "agreement": {"margin": 0.1, "all methods": {"on_each_member's_sign": {"agree": 3, "disagree": 0}, "on_each_pair's_order": {"agree": 2, "disagree": 0, "too_close_to_tell": 1}}, "HSE06 against r²SCAN": {"on_each_member's_sign": {"agree": 3, "disagree": 0}, "on_each_pair's_order": {"agree": 2, "disagree": 0, "too_close_to_tell": 1}, "mean_difference": 0.0133, "mean_absolute_difference_as_percent_of_the_mean_size": 1.0, "mean_absolute_difference_in_changes_between_members_as_percent_of_their_mean_size": 3.7}, "PBEsol against r²SCAN": {"on_each_member's_sign": {"agree": 3, "disagree": 0}, "on_each_pair's_order": {"agree": 2, "disagree": 0, "too_close_to_tell": 1}, "mean_difference": -0.0467, "mean_absolute_difference_as_percent_of_the_mean_size": 3.5, "mean_absolute_difference_in_changes_between_members_as_percent_of_their_mean_size": 3.7}}}, {"quantity": "C 1s binding energy from the clean face's vacuum level, in eV", "methods_and_checks": ["Plane-wave PAW DFT in VASP 6.6.1, as the difference of total energies with and without a core hole, corrected on a surface for the hole's periodic images. Each functional takes the same structure, which r²SCAN+rVV10 in our DFT code relaxed, mostly from a learned potential's proposal. Each element's binding energies are tied to one measured line, so the functionals' agreement on their size shows little, and it's their changes between members that test them. The runs have a frozen core, and on our test molecules r²SCAN's 2p shifts of Al, Si, P and S were on average 6 to 7% larger than all-electron PySCF's, by up to 0.6 eV, and some metals' were off by as large a share or more. A small shift whose initial- and final-state parts nearly cancel can be off by a larger one. A member with unlike atoms of an element gives the sort that its note names. Unless the quantity names an element, that atom can be of another element from one member to the next, as the one that binds comes first. Outside metals each face has its own zero, its vacuum level, so a change of binding energy between faces includes that of their potentials, and spectra wouldn't show it as it stands. Members can differ in their site and coverage, and their own records have the known errors."], "members": [{"member": "bare 4H-SiC(11-20)", "note": "1s of C in CH3, bonded to 3 H, and to Si of the surface; its sort is unchecked against measurements", "r²SCAN": 288.8, "HSE06": 288.8, "PBEsol": 288.86}, {"member": "bare AlN(10-10)", "note": "1s of C in CH3, bonded to 3 H, and to Al of the surface; its sort is unchecked against measurements", "r²SCAN": 288.02, "HSE06": 288.03, "PBEsol": 288.13}, {"member": "bare GaN(10-10)", "note": "1s of C in CH3, bonded to 3 H, and to Ga of the surface; its sort is unchecked against measurements", "r²SCAN": 288.6, "HSE06": 288.57, "PBEsol": 288.7}], "agreement": {"margin": 0.1, "all methods": {"on_each_member's_sign": {"agree": 3, "disagree": 0}, "on_each_pair's_order": {"agree": 3, "disagree": 0}}, "HSE06 against r²SCAN": {"on_each_member's_sign": {"agree": 3, "disagree": 0}, "on_each_pair's_order": {"agree": 3, "disagree": 0}, "mean_difference": -0.00667, "mean_absolute_difference_as_percent_of_the_mean_size": 0.0, "mean_absolute_difference_in_changes_between_members_as_percent_of_their_mean_size": 5.1}, "PBEsol against r²SCAN": {"on_each_member's_sign": {"agree": 3, "disagree": 0}, "on_each_pair's_order": {"agree": 3, "disagree": 0}, "mean_difference": 0.09, "mean_absolute_difference_as_percent_of_the_mean_size": 0.0, "mean_absolute_difference_in_changes_between_members_as_percent_of_their_mean_size": 6.4}}}, {"quantity": "shift from free SiMe3(NMe2)'s C bonded to 3 H and Si, in eV", "methods_and_checks": ["Plane-wave PAW DFT in VASP 6.6.1, as the difference of total energies with and without a core hole, corrected on a surface for the hole's periodic images. Each functional takes the same structure, which r²SCAN+rVV10 in our DFT code relaxed, mostly from a learned potential's proposal. Each element's binding energies are tied to one measured line, so the functionals' agreement on their size shows little, and it's their changes between members that test them. The runs have a frozen core, and on our test molecules r²SCAN's 2p shifts of Al, Si, P and S were on average 6 to 7% larger than all-electron PySCF's, by up to 0.6 eV, and some metals' were off by as large a share or more. A small shift whose initial- and final-state parts nearly cancel can be off by a larger one. A member with unlike atoms of an element gives the sort that its note names. Unless the quantity names an element, that atom can be of another element from one member to the next, as the one that binds comes first. Outside metals each face has its own zero, its vacuum level, so a change of binding energy between faces includes that of their potentials, and spectra wouldn't show it as it stands. Members can differ in their site and coverage, and their own records have the known errors."], "members": [{"member": "bare 4H-SiC(11-20)", "note": "1s of C in CH3, bonded to 3 H, and to Si of the surface; counted from free SiMe3(NMe2)'s C bonded to 3 H and Si; its sort is unchecked against measurements", "r²SCAN": -0.87, "HSE06": -0.9, "PBEsol": -0.88}, {"member": "bare AlN(10-10)", "note": "1s of C in CH3, bonded to 3 H, and to Al of the surface; counted from free SiMe3(NMe2)'s C bonded to 3 H and Si; its sort is unchecked against measurements", "r²SCAN": -1.65, "HSE06": -1.67, "PBEsol": -1.61}, {"member": "bare GaN(10-10)", "note": "1s of C in CH3, bonded to 3 H, and to Ga of the surface; counted from free SiMe3(NMe2)'s C bonded to 3 H and Si; its sort is unchecked against measurements", "r²SCAN": -1.07, "HSE06": -1.13, "PBEsol": -1.04}], "agreement": {"margin": 0.1, "all methods": {"on_each_member's_sign": {"agree": 3, "disagree": 0}, "on_each_pair's_order": {"agree": 3, "disagree": 0}}, "HSE06 against r²SCAN": {"on_each_member's_sign": {"agree": 3, "disagree": 0}, "on_each_pair's_order": {"agree": 3, "disagree": 0}, "mean_difference": -0.0367, "mean_absolute_difference_as_percent_of_the_mean_size": 3.1, "mean_absolute_difference_in_changes_between_members_as_percent_of_their_mean_size": 5.1}, "PBEsol against r²SCAN": {"on_each_member's_sign": {"agree": 3, "disagree": 0}, "on_each_pair's_order": {"agree": 3, "disagree": 0}, "mean_difference": 0.02, "mean_absolute_difference_as_percent_of_the_mean_size": 2.2, "mean_absolute_difference_in_changes_between_members_as_percent_of_their_mean_size": 6.4}}}, {"quantity": "shift from free SiMe3(NMe2)'s C bonded to 3 H and N, in eV", "methods_and_checks": ["Plane-wave PAW DFT in VASP 6.6.1, as the difference of total energies with and without a core hole, corrected on a surface for the hole's periodic images. Each functional takes the same structure, which r²SCAN+rVV10 in our DFT code relaxed, mostly from a learned potential's proposal. Each element's binding energies are tied to one measured line, so the functionals' agreement on their size shows little, and it's their changes between members that test them. The runs have a frozen core, and on our test molecules r²SCAN's 2p shifts of Al, Si, P and S were on average 6 to 7% larger than all-electron PySCF's, by up to 0.6 eV, and some metals' were off by as large a share or more. A small shift whose initial- and final-state parts nearly cancel can be off by a larger one. A member with unlike atoms of an element gives the sort that its note names. Unless the quantity names an element, that atom can be of another element from one member to the next, as the one that binds comes first. Outside metals each face has its own zero, its vacuum level, so a change of binding energy between faces includes that of their potentials, and spectra wouldn't show it as it stands. Members can differ in their site and coverage, and their own records have the known errors."], "members": [{"member": "bare 4H-SiC(11-20)", "note": "1s of C in C4H12NSi, bonded to 3 H and N; counted from free SiMe3(NMe2)'s C bonded to 3 H and N; its sort is unchecked against measurements", "r²SCAN": 0.01, "HSE06": 0.02, "PBEsol": -0.03}, {"member": "bare AlN(10-10)", "note": "1s of C in C4H12NSi, bonded to 3 H and N; counted from free SiMe3(NMe2)'s C bonded to 3 H and N; its sort is unchecked against measurements", "r²SCAN": -0.01, "HSE06": 0.0, "PBEsol": -0.06}, {"member": "bare GaN(10-10)", "note": "1s of C in C4H12NSi, bonded to 3 H and N; counted from free SiMe3(NMe2)'s C bonded to 3 H and N; its sort is unchecked against measurements", "r²SCAN": 0.11, "HSE06": 0.1, "PBEsol": 0.05}], "agreement": {"margin": 0.1, "all methods": {"on_each_member's_sign": {"agree": 0, "disagree": 0, "too_close_to_tell": 3}, "on_each_pair's_order": {"agree": 0, "disagree": 0, "too_close_to_tell": 3}}, "HSE06 against r²SCAN": {"on_each_member's_sign": {"agree": 0, "disagree": 0, "too_close_to_tell": 3}, "on_each_pair's_order": {"agree": 0, "disagree": 0, "too_close_to_tell": 3}, "mean_difference": 0.00333, "mean_absolute_difference_as_percent_of_the_mean_size": null, "mean_absolute_difference_in_changes_between_members_as_percent_of_their_mean_size": null}, "PBEsol against r²SCAN": {"on_each_member's_sign": {"agree": 0, "disagree": 0, "too_close_to_tell": 3}, "on_each_pair's_order": {"agree": 1, "disagree": 0, "too_close_to_tell": 2}, "mean_difference": -0.05, "mean_absolute_difference_as_percent_of_the_mean_size": null, "mean_absolute_difference_in_changes_between_members_as_percent_of_their_mean_size": null}}}, {"quantity": "shift from the substrate's own line, of a surface atom that the species has changed, in eV", "methods_and_checks": ["Plane-wave PAW DFT in VASP 6.6.1, as the difference of total energies with and without a core hole, corrected on a surface for the hole's periodic images. Each functional takes the same structure, which r²SCAN+rVV10 in our DFT code relaxed, mostly from a learned potential's proposal. Each element's binding energies are tied to one measured line, so the functionals' agreement on their size shows little, and it's their changes between members that test them. The runs have a frozen core, and on our test molecules r²SCAN's 2p shifts of Al, Si, P and S were on average 6 to 7% larger than all-electron PySCF's, by up to 0.6 eV, and some metals' were off by as large a share or more. A small shift whose initial- and final-state parts nearly cancel can be off by a larger one. A member with unlike atoms of an element gives the sort that its note names. Unless the quantity names an element, that atom can be of another element from one member to the next, as the one that binds comes first. Outside metals each face has its own zero, its vacuum level, so a change of binding energy between faces includes that of their potentials, and spectra wouldn't show it as it stands. Members can differ in their site and coverage, and their own records have the known errors."], "members": [{"member": "bare 4H-SiC(11-20)", "note": "2p3/2 of surface Si bonded to 3 C, and to C of the species; its sort is unchecked against measurements", "r²SCAN": -0.14, "HSE06": -0.16, "PBEsol": -0.14}, {"member": "bare AlN(10-10)", "note": "2p3/2 of surface Al bonded to 3 N, and to C of the species; its sort is unchecked against measurements", "r²SCAN": 0.44, "HSE06": 0.46, "PBEsol": 0.41}, {"member": "bare GaN(10-10)", "note": "2p3/2 of surface Ga bonded to 3 N, and to C of the species; its sort is unchecked against measurements", "r²SCAN": 0.38, "HSE06": 0.4, "PBEsol": 0.36}], "agreement": {"margin": 0.1, "all methods": {"on_each_member's_sign": {"agree": 3, "disagree": 0}, "on_each_pair's_order": {"agree": 2, "disagree": 0, "too_close_to_tell": 1}}, "HSE06 against r²SCAN": {"on_each_member's_sign": {"agree": 3, "disagree": 0}, "on_each_pair's_order": {"agree": 2, "disagree": 0, "too_close_to_tell": 1}, "mean_difference": 0.00667, "mean_absolute_difference_as_percent_of_the_mean_size": 6.3, "mean_absolute_difference_in_changes_between_members_as_percent_of_their_mean_size": 6.9}, "PBEsol against r²SCAN": {"on_each_member's_sign": {"agree": 3, "disagree": 0}, "on_each_pair's_order": {"agree": 2, "disagree": 0, "too_close_to_tell": 1}, "mean_difference": -0.0167, "mean_absolute_difference_as_percent_of_the_mean_size": 5.2, "mean_absolute_difference_in_changes_between_members_as_percent_of_their_mean_size": 5.2}}}]}